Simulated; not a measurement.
{"formula": "Li4NH", "space_group": "I4_1/a", "property": "orbital make-up of the electronic states", "method": {"name": "r²SCAN, with Löwdin's projections of the states", "program": "our DFT code", "known_error": "In our tests on 61 crystals, our DFT code and VASP agreed within 0.05 eV on a centre and 1 point on a share nine times in ten, but another choice of orbitals often changes a share by 10 to 60% of itself, and typically moves a centre by 0.1 eV, or by 0.3 for an early metal's d and 0.7 for a metal's p."}, "notes": ["Our DFT code projects the states on free atoms' orbitals, made orthogonal by Löwdin's method, and our own script averages over energy, so counts and shares are approximate.", "A shell's centre is the mean energy of the middle 80% of its filled states, over all its element's atoms, and its marks are the means around their 10% and 90% points. Its count includes its share of the bonds, so a formally empty shell has one too.", "What a shell has below the lowest energy that is counted, as in the 2s bands of N, O and F, is left out, so its count can be short.", "Energies are from the valence-band top, and states are counted down to −12 eV. A shell may have gaps between its marks, so its centre is a mean and needn't be a level. Weight in a distant band can pull a mark far out, and the centre too.", "The shares of the highest filled and the lowest empty state are means over any states that are degenerate with them. Those within 0.3 eV can differ, since a flatter band nearby can outweigh that state.", "The remaining notes are on the crystal's structure and ground state.", "The gap in r²SCAN is typically 20 to 30% too narrow, by our tests."], "caution": "Some of these results are doubtful; see the notes after them.", "structure": {"origin_choice": 2, "cell": {"a": 4.831, "c": 9.832}, "sites": [["Li", "16f", 0.1922, 0.0441, 0.2824], ["N", "4a", 0, 0.25, 0.125], ["H", "4b", 0, 0.25, 0.625]], "relaxed_in": "r²SCAN", "starting_structure": "a measured one from the Crystallography Open Database"}, "values": {"filled_shells": {"N 2p": {"electrons_per_atom": 5.0, "centre_eV": -0.76, "lower_mark_eV": -1.5, "upper_mark_eV": -0.2}, "H 1s": {"electrons_per_atom": 1.5, "centre_eV": -3.67, "lower_mark_eV": -4.4, "upper_mark_eV": -1.8}}, "shares_within_0.3_eV_of_the_valence_band_top_percent": {"N 2p": 89, "H 1s": 2, "the rest": 9}, "shares_within_0.3_eV_of_the_conduction_band_bottom_percent": {"N 2p": 3, "H 1s": 1, "the rest": 96}, "shares_of_the_highest_filled_state_percent": {"N 2p": 92, "H 1s": 3, "the rest": 6}, "shares_of_the_lowest_empty_state_percent": {"the rest": 100}}, "ground_state": {"method": "r²SCAN", "program": "our DFT code", "energy_above_hull_meV_per_atom": 0, "magnetic_order": "none"}, "notes_on_the_results": {"notes": ["The rest of the states lies in shells that aren't named, such as most elements' outer s, or in no orbital, as between the atoms. At the conduction-band bottom it is so large that the named shells are a poor description. Most metals' empty p shells aren't projected on, so their neighbours' counts and shares take in part of that weight."]}, "run_times": {"this_property": ["Our DFT code, r²SCAN single point with density of states (12 atoms, 6×6×6 k-mesh, 13×13×13 k-mesh for the density of states): 4 s on 16 vCPUs (AMD EPYC)."]}}